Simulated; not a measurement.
{"formula": "Hf3ZrPt2", "space_group": "P4mm", "property": "relaxed structure and formation energy", "method": {"name": "r²SCAN", "program": "dft", "known_error": "On alloys and other crystals with few anions or none in our tests, it missed measured formation enthalpies by 0.05 eV per atom and volumes by 1.5% on average. Its competing phases and elements may have used any of our builds. Put on one zero, their energies agreed within 0.13 meV per atom in nine of ten, but about one magnetic run in fifty ended in another state."}, "notes": ["A learned potential took the relaxation's first steps, and DFT finished it. No distortion of lower symmetry was looked for, except any that an order of spins or orbitals brings, so the crystal may be unstable against one.", "The values with spin–orbit coupling rest on a further run, with no atom moved. All the others leave it out.", "The hull is built from a list of measured and predicted phases of these elements, in the same method. Most of those were relaxed by a learned potential and then loosely by DFT, which in a few left the potential's cell as it was.", "In our tests the cohesive energies of 22 transition metals missed by 0.4 eV per atom on average, and a compound carries its elements' errors in proportion.", "The states at the Fermi level are averaged over about 0.1 eV.", "A label such as Hf1 counts that element's sites, in the structure's order.", "The formation energy is relative to hcp Hf, ω-Zr (lower in r²SCAN than its usual form) and fcc Pt."], "values": {"formation_energy_eV_per_atom": -0.797, "energy_above_hull_meV_per_atom": 47, "cohesive_energy_eV_per_atom": 6.82, "band_gap_eV": 0.0, "states_at_fermi_level_per_eV_per_atom": 0.46, "unenhanced_sommerfeld_coefficient_mJ_per_K2_per_mol_of_atoms": 1.09, "density_g_per_cm3": 14.49, "volume_Å3_per_atom": 19.42, "magnetic_order": "none", "formation_energy_with_spin_orbit_eV_per_atom": -0.787, "band_gap_with_spin_orbit_eV": 0.0, "states_at_fermi_level_with_spin_orbit_per_eV_per_atom": 0.47, "dimensions_of_bonding": 3, "is_polar": true, "nearest_neighbours_Å": {"Hf–Pt": 2.85, "Zr–Pt": 2.91}, "neighbours": {"Hf1": "4 Pt at 2.86 Å, 4 Zr at 3.08 Å and 5 Hf (1 at 3.28 and 4 at 3.32 Å)", "Hf2": "4 Pt at 2.88 Å and 9 Hf (4 at 3.05, 1 at 3.28 and 4 at 3.32 Å)", "Hf3": "4 Pt at 2.85 Å, 8 Hf (4 at 3.05 and 4 at 3.32 Å) and 1 Zr at 3.33 Å", "Zr": "4 Pt at 2.91 Å, 5 Hf (4 at 3.08 and 1 at 3.33 Å) and 4 Zr at 3.32 Å", "Pt1": "4 Hf at 2.85 Å, 4 Zr at 2.91 Å and 4 Pt at 3.32 Å", "Pt2": "8 Hf (4 at 2.86 and 4 at 2.88 Å) and 4 Pt at 3.32 Å"}, "lowest_mixture_of_other_formulas": [{"formula": "Hf2Pt", "space_group": "Fd-3m", "share_of_atoms": 0.5, "formation_energy_eV_per_atom": -0.846, "structure_is_by_analogy": true}, {"formula": "HfZrPt", "space_group": "Pnma", "share_of_atoms": 0.5, "formation_energy_eV_per_atom": -0.842, "structure_is_by_analogy": true}], "energy_above_that_mixture_meV_per_atom": 47}, "structure": {"cell": {"a": 3.323, "c": 10.551}, "sites": [["Hf", "1a", 0, 0, 0], ["Hf", "1a", 0, 0, 0.3111], ["Hf", "1b", 0.5, 0.5, 0.4959], ["Zr", "1b", 0.5, 0.5, 0.8115], ["Pt", "1a", 0, 0, 0.649], ["Pt", "1b", 0.5, 0.5, 0.1538]], "relaxed_in": "r²SCAN", "before_relaxation": {"source": "a calculated one from the Open Quantum Materials Database", "space_group": "P4mm", "cell": {"a": 3.321, "c": 10.644}, "sites": [["Hf", "1a", 0, 0, 0], ["Hf", "1a", 0, 0, 0.3106], ["Hf", "1b", 0.5, 0.5, 0.496], ["Zr", "1b", 0.5, 0.5, 0.812], ["Pt", "1a", 0, 0, 0.6485], ["Pt", "1b", 0.5, 0.5, 0.153]]}}, "notes_on_the_results": {"notes": ["Another structure of this formula, one from Alexandria in space group Pmc2_1, lies 35 meV per atom below the crystal. That structure has a formation energy of −0.832 eV per atom and 20.4 Å³ per atom, and is listed with 12 atoms in its primitive cell. On its own mesh of k-points, that structure's gap is zero in r²SCAN.", "No lower state came from starting with parallel spins."]}, "run_times": {"relaxation_and_ground_state": ["The learned potential PET-MAD, first guess at the structure, which DFT may not use (6 atoms): 13 s on 4 vCPUs (AMD EPYC).", "r²SCAN single point, 5 runs (6 atoms): from 9 s (288 k-points, light settings) to 44 s (288 k-points, spin-polarised, light settings) on 4 vCPUs (Intel Xeon), summing to 96 s.", "r²SCAN relaxation (6 atoms, 324 k-points, 6 steps): 23 s on 4 vCPUs (Intel Xeon).", "r²SCAN relaxation (6 atoms, 726 k-points, 6 steps): 22 s on 16 vCPUs (Intel Xeon).", "r²SCAN single point with band energies (6 atoms, 392 k-points, bands at 196 k-points): 68 s on 4 vCPUs (Intel Xeon).", "r²SCAN single point with density of states (6 atoms, 144 k-points, 1,152-point k-mesh for the density of states): 21 s on 4 vCPUs (Intel Xeon).", "r²SCAN+SOC single point with density of states (6 atoms, 144 k-points, 1,152-point k-mesh for the density of states): 13 s on 16 vCPUs (AMD EPYC).", "Together these used 24 vCPU-minutes."]}}